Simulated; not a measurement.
{"formula": "KCa2Fe4As4F2", "space_group": "I4/mmm", "property": "vacancy", "of": {"defect": "As vacancy", "site": ["As", "4e", 0, 0, 0.4336], "charge": 0}, "method": {"name": "r²SCAN supercell, relaxed in a fixed cell", "program": "dft", "known_error": "In 25 pure metals the vacancy's energy was 0.3 eV from the measured one on average and up to 1.1 eV off; no alloy or metallic compound was checked, and of magnetic compounds only two oxides, whose O vacancies were 0.3 and 0.9 eV too high."}, "notes": ["It is in an antiferromagnetic supercell of 104 atoms that repeats every 11.2 Å.", "In the compound the chemical potential of As is at most its element's, and wherever it is lower, the vacancy costs less by as much.", "An element's sites are numbered in the order in which the structure lists them.", "The remaining notes are on the crystal's structure and ground state.", "In square sheets of Fe in tetrahedra, r²SCAN gives moments that are too large, and often a gap. Real crystals with such sheets are mostly metals, with smaller moments or, as in FeSe and LiFeAs, no magnetic order.", "r²SCAN can give a metal moments that are too large, or that the real one lacks, and can choose the wrong order."], "caution": "Some of these results are doubtful; see the notes after them.", "values": {"formation_energy_with_its_atom_put_in_its_element_eV": 2.59, "the_same_with_no_atom_moved_eV": 2.72, "element_as": "black As (space group Cmce, not its usual form)", "change_of_net_moment_muB": 0.0}, "structure": {"cell": {"a": 3.905, "c": 31.34}, "sites": [["K", "2a", 0, 0, 0], ["Ca", "4e", 0, 0, 0.2912], ["Fe", "8g", 0, 0.5, 0.1119], ["As", "4e", 0, 0, 0.1591], ["As", "4e", 0, 0, 0.4336], ["F", "4d", 0, 0.5, 0.25]], "relaxed_in": "r²SCAN", "starting_structure": "a calculated one from the Open Quantum Materials Database"}, "ground_state": {"method": "r²SCAN", "program": "dft", "energy_above_hull_meV_per_atom": 18, "magnetic_order": "antiferromagnetic"}, "notes_on_the_results": {"notes": ["Another defect let the crystal relax to a form that is 2 meV per atom lower, so the crystal may be unstable, though in a metal so small a gain may come from the sampling of k-points.", "Of the sites that DFT relaxed, the cheapest is As2.", "Relaxing moves the nearest atoms: 4 Fe by between 0.24 Å inwards and 0.13 Å outwards. The only distance that shortens by 0.4 Å or more, to under 3.6 Å, is Fe–Fe, from 3.90 to 3.31 Å.", "The vacancy is set against the supercell relaxed without it, which lies 0.05 eV under the undistorted crystal. A learned potential (PET-OMat) gave DFT its first guesses. It also pushed the atoms around this vacancy to look for other minima, and the lowest that it reached in that way led DFT to the form that counts. Such a search can miss a still lower one. Also relaxed: As2 from its first guess, 0.06 eV higher (its largest move is As's 0.11 Å); As1, 0.19 eV higher (its largest move is Fe's 0.20 Å). Part of that comparison is only on the relaxation's coarser k-points.", "The remaining notes are on the crystal's structure and ground state.", "In its magnetic order, a distortion strains the crystal by up to 1.5%, which is averaged out in the structure that is given."]}, "run_times": {"this_property": ["The learned potential PET-OMat, relaxations of a supercell with a vacancy (103 atoms, 2 defect positions): 75 s on 16 vCPUs (AMD EPYC).", "r²SCAN relaxation in a fixed cell, 4 runs (15 k-points, spin-polarised): from 7.6 min (103 atoms, 5 steps) to 19 min (104 atoms, 10 steps) on 16 vCPUs (AMD EPYC), summing to 61 min.", "r²SCAN single point, 4 runs (spin-polarised): from 22 s (26 atoms, 60 k-points) to 5.0 min (103 atoms, 15 k-points) on 16 vCPUs (AMD EPYC), summing to 14 min.", "r²SCAN single point, 3 runs (75 k-points, spin-polarised): from 11 min (104 atoms) to 21 min (103 atoms) on 32 vCPUs, summing to 43 min.", "Together these used 43 vCPU-hours.", "Its runs, timed or not, include those on the perfect crystal, but not any shared ones behind its element's energy."]}}